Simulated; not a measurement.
{"formula": "Y2CoRuSi2", "space_group": "P-4m2", "property": "a calculation that gave no result", "of": {"calculation": "magnetocrystalline anisotropy", "settings": {"functional": "r2SCAN", "self-consistent": false}}, "method": {"name": "magnetocrystalline anisotropy, for the crystal as relaxed in r²SCAN", "program": "dft"}, "caution": "The crystal's structure or ground state is in some doubt; see the notes after the results.", "structure": {"cell": {"a": 4.048, "c": 6.657}, "sites": [["Y", "2g", 0, 0.5, 0.322], ["Co", "1a", 0, 0, 0], ["Ru", "1b", 0.5, 0.5, 0], ["Si", "2g", 0, 0.5, 0.8127]], "relaxed_in": "r²SCAN", "starting_structure": "a calculated one from the Open Quantum Materials Database"}, "ground_state": {"method": "r²SCAN", "program": "dft", "energy_above_hull_meV_per_atom": 0, "magnetic_order": "ferromagnetic"}, "notes_on_the_results": {"notes": ["The anisotropy is not settled, since the spins' response to spin–orbit coupling could not be solved.", "The remaining notes are on the crystal's structure and ground state.", "DFT often gives a metal weak moments that the real one lacks, so this one's may not be real."]}, "run_times": {"this_calculation": ["r²SCAN single point with force-theorem magnetic anisotropy, stopped by an error (6 atoms, 432 k-points, spin-polarised): 35 s on 16 vCPUs (AMD EPYC)."]}}